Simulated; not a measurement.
{"formula": "Na3Cr3TaSe8", "space_group": "R-3m", "property": "Bader charges", "method": {"name": "r²SCAN, with Bader's analysis of the density", "program": "our DFT code", "known_error": "In our tests on over 100 crystals, our DFT code's and VASP's mean charges of an element differed by 0.01 e in the median, and by about 0.3 e at most, in perchlorates, where our DFT code's match a calculation with all the electrons."}, "notes": ["Sites are numbered by element in the order of the structure's list, and are given only where an element's atoms differ by 0.05 e or more.", "A Bader charge is not an oxidation state: in a salt it's usually smaller, and in an alloy it also counts how the atoms share the space.", "Our own script averages the atoms' charges, and gives any maximum of the density on a bond between two like atoms of a non-metal or metalloid to those atoms.", "Electrons between the atoms, as in an electride, count as an atom's unless the density has a maximum there.", "The values leave out spin–orbit coupling.", "The remaining notes are on the crystal's structure and ground state.", "Without a U, r²SCAN can turn an insulating sulfide or selenide with moments into a metal, as r²SCAN did GaV₄S₈ in our tests, though most such metals had no gap in HSE06 either.", "r²SCAN can give a metal moments that are too large, or that the real one lacks, and can choose the wrong order."], "caution": "The crystal's structure or ground state is in some doubt; see the notes after the results.", "structure": {"cell": {"a": 7.484, "c": 20.628}, "sites": [["Na", "9d", 0.5, 0, 0.5], ["Cr", "9e", 0.5, 0, 0], ["Ta", "3a", 0, 0, 0], ["Se", "6c", 0, 0, 0.2656], ["Se", "18h", 0.1646, 0.8354, 0.5979]], "relaxed_in": "r²SCAN", "starting_structure": "a calculated one from the Alexandria database"}, "values": {"mean_charges_e": {"Na": 0.86, "Cr": 1.27, "Ta": 1.9, "Se": -1.03}, "charges_of_unlike_sites_e": {"Se1": -1.09, "Se2": -1.02}, "mean_basin_volumes_Å3": {"Na": 9.6, "Cr": 10.9, "Ta": 13.8, "Se": 32.2}}, "ground_state": {"method": "r²SCAN", "program": "our DFT code", "energy_above_hull_meV_per_atom": 40, "magnetic_order": "ferromagnetic", "kind_of_order_is_decided_in_this_method": false}, "notes_on_the_results": {"notes": ["The remaining notes are on the crystal's structure and ground state.", "The magnetic order is undecided, since the lowest states are too close to rank with confidence.", "The Ta ions lie on a symmetry axis and, by a rough count from the net moment, may have their d level partly filled, and no run started from a Jahn–Teller distortion that alternates from ion to ion. So r²SCAN could have missed a gap that needs such a distortion, or an order of the orbitals or charges.", "The ground state's Fermi level lies about 0.4 eV above a gap of about 0.6 eV, with 1 electron between them for every 15 atoms."]}, "run_times": {"this_property": ["Our DFT code, r²SCAN single point with Bader charges (15 atoms, 400 k-points, spin-polarised): 1.9 min on 16 vCPUs (Intel Xeon)."]}}